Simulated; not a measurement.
{"formula": "Cs2NaAsCl6", "space_group": "Fm-3m", "property": "relaxed structure and formation energy", "method": {"name": "r²SCAN+rVV10", "program": "dft"}, "notes": ["A learned potential took the relaxation's first steps, and DFT finished it. No distortion of lower symmetry was looked for, except any that an order of spins or orbitals brings, so the crystal may be unstable against one.", "The hull is built from a list of measured and predicted phases of these elements, in the same method. Most of those were relaxed by a learned potential and then loosely by DFT, which in a few left the potential's cell as it was.", "The formation energy is relative to bcc Cs, bcc Na, grey As and Cl₂ molecules.", "Our list of phases has no other structure of this formula, so none was compared.", "The relaxed crystal is itself among the listed phases, one from the Materials Project.", "The gap of a halide in r²SCAN+rVV10 is typically 25 to 35% too narrow, by our tests."], "values": {"formation_energy_eV_per_atom": -1.777, "energy_above_hull_meV_per_atom": 11, "cohesive_energy_eV_per_atom": 3.14, "band_gap_eV": 3.34, "gap_is_direct": false, "least_direct_gap_eV": 3.53, "density_g_per_cm3": 3.38, "volume_Å3_per_atom": 28.31, "magnetic_order": "none", "dimensions_of_bonding": 3, "is_polar": false, "nearest_neighbours_Å": {"As–Cl": 2.49, "Na–Cl": 2.72, "Cs–Cl": 3.69}, "neighbours": {"Cs": "12 Cl at 3.69 Å [CsCl₁₂ cuboctahedron]", "Na": "6 Cl at 2.72 Å [NaCl₆ octahedron]", "As": "6 Cl at 2.49 Å [AsCl₆ octahedron]", "Cl": "1 As at 2.49 Å, 1 Na at 2.72 Å and 4 Cs at 3.69 Å"}, "lowest_mixture_of_other_formulas": [{"formula": "Cs3As2Cl9", "space_group": "P-3m1", "share_of_atoms": 0.7, "formation_energy_eV_per_atom": -1.607, "structure_is_from": "the Materials Project"}, {"formula": "NaCl", "space_group": "Fm-3m", "share_of_atoms": 0.2, "formation_energy_eV_per_atom": -2.147, "structure_is_from": "the Materials Project"}, {"formula": "CsCl", "space_group": "Pm-3m", "share_of_atoms": 0.1, "formation_energy_eV_per_atom": -2.341, "structure_is_from": "the Materials Project"}], "energy_above_that_mixture_meV_per_atom": 11}, "structure": {"cell": {"a": 10.423}, "sites": [["Cs", "8c", 0.25, 0.25, 0.25], ["Na", "4a", 0, 0, 0], ["As", "4b", 0.5, 0.5, 0.5], ["Cl", "24e", 0.2608, 0, 0]], "relaxed_in": "r²SCAN+rVV10", "before_relaxation": {"source": "a calculated one from the Open Quantum Materials Database", "space_group": "Fm-3m", "cell": {"a": 10.599}, "sites": [["Cs", "8c", 0.25, 0.25, 0.25], ["Na", "4a", 0, 0, 0], ["As", "4b", 0.5, 0.5, 0.5], ["Cl", "24e", 0.2629, 0, 0]]}}, "notes_on_the_results": {"notes": ["Through its 6 Cl, Na shares corners with 6 As. Through its 6 Cl, As shares corners with 6 Na. That count leaves out Cs.", "No moments survive from a start with parallel spins.", "The band gap is indirect, from W to L. The least direct gap lies at L."], "on_the_method": {"known_error": "On compounds with a large volume per atom in our tests, it missed measured formation enthalpies by 0.06 eV per atom and volumes by 1.7% on average. Its competing phases and elements may have used any of our builds. Put on one zero, their energies agreed within 0.13 meV per atom in nine of ten, but about one magnetic run in fifty ended in another state."}}, "run_times": {"relaxation_and_ground_state": ["The learned potential PET-MAD, first guess at the structure, which DFT may not use (10 atoms): 14 s on 4 vCPUs (AMD EPYC).", "r²SCAN+rVV10 single point, 2 runs (10 atoms): 8 s (3×3×3 k-mesh, spin-polarised) and 11 s (5×5×5 k-mesh) on 4 vCPUs (Intel Xeon).", "r²SCAN+rVV10 relaxation (10 atoms, 3×3×3 k-mesh, 5 steps): 23 s on 4 vCPUs (Intel Xeon).", "r²SCAN+rVV10 single point with band energies, 2 runs (10 atoms, 3×3×3 k-mesh): 7 s (bands at 13 k-points) and 15 s (bands at 22 k-points) on 4 vCPUs (Intel Xeon).", "Together these used 5.2 vCPU-minutes."]}}